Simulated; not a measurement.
{"formula": "La3RhGa3", "space_group": "C2/m", "property": "Bader charges", "method": {"name": "r²SCAN, with Bader's analysis of the density", "program": "our DFT code", "known_error": "In our tests on over 100 crystals, our DFT code's and VASP's mean charges of an element differed by 0.01 e in the median, and by about 0.3 e at most, in perchlorates, where our DFT code's match a calculation with all the electrons."}, "notes": ["Sites are numbered by element in the order of the structure's list, and are given only where an element's atoms differ by 0.05 e or more.", "A Bader charge is not an oxidation state: in a salt it's usually smaller, and in an alloy it also counts how the atoms share the space.", "Our own script averages the atoms' charges, and gives any maximum of the density on a bond between two like atoms of a non-metal or metalloid to those atoms.", "Electrons between the atoms, as in an electride, count as an atom's unless the density has a maximum there."], "structure": {"cell": {"a": 11.204, "b": 4.459, "c": 14.719, "beta": 107.12}, "sites": [["La", "4i", 0.015, 0, 0.3859], ["La", "4i", 0.1121, 0, 0.9206], ["La", "4i", 0.2315, 0, 0.2376], ["Rh", "4i", 0.2604, 0, 0.6169], ["Ga", "4i", 0.3241, 0, 0.4639], ["Ga", "4i", 0.4024, 0, 0.9252], ["Ga", "4i", 0.4698, 0, 0.7662]], "relaxed_in": "r²SCAN", "starting_structure": "a calculated one from the Alexandria database"}, "values": {"mean_charges_e": {"La": 1.29, "Rh": -1.32, "Ga": -0.85}, "charges_of_unlike_sites_e": {"La1": 1.33, "La2": 1.25, "La3": 1.29, "Ga1": -0.21, "Ga2": -1.22, "Ga3": -1.13}, "mean_basin_volumes_Å3": {"La": 25.2, "Rh": 24.4, "Ga": 25.2}}, "ground_state": {"method": "r²SCAN", "program": "our DFT code", "energy_above_hull_meV_per_atom": 46, "magnetic_order": "none"}, "run_times": {"this_property": ["Our DFT code, r²SCAN single point with Bader charges (14 atoms, 288 k-points): 26 s on 16 vCPUs (AMD EPYC)."]}}